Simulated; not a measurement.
{"formula": "Rb2MgBr4", "space_group": "I4/mmm", "property": "band gap", "method": {"name": "HSE06, without phonons or spin–orbit coupling, but for the values that name the coupling", "program": "dft"}, "notes": ["Coordinates of k are in the reciprocal axes of the conventional cell."], "caution": "The crystal's structure or ground state is in some doubt; see the notes after the results.", "structure": {"cell": {"a": 5.262, "c": 16.884}, "sites": [["Rb", "4e", 0, 0, 0.3584], ["Mg", "2a", 0, 0, 0], ["Br", "4c", 0, 0.5, 0], ["Br", "4e", 0, 0, 0.1586]], "relaxed_in": "r²SCAN+rVV10", "starting_structure": "a calculated one, made by putting other elements into a structure from the Materials Project or the Crystallography Open Database and relaxing it with the learned potential PET-OMat"}, "values": {"band_gap_eV": 5.04, "gap_type": "indirect", "valence_top_at": "zone-boundary point k = (0.5, 0.5, 0)", "conduction_bottom_at": "Γ", "least_direct_gap_eV": 5.29, "least_direct_gap_at": "Γ", "band_gap_with_spin_orbit_eV": 4.96}, "ground_state": {"method": "r²SCAN+rVV10", "program": "dft", "energy_above_hull_meV_per_atom": 8, "band_gap_eV": 4.54, "magnetic_order": "none"}, "notes_on_the_results": {"notes": ["The gap with spin–orbit coupling is HSE06's, less the 0.08 eV that the coupling takes from the gap in r²SCAN on this structure.", "The remaining notes are on the crystal's structure and ground state.", "Learned potentials relaxed some other structures of this formula and put them higher, and DFT didn't calculate them, so one may still be lower."], "on_the_method": {"known_error": "In our tests on ten ionic halides to which it gave 4 to 6 eV, HSE06 was 1.1 to 2.6 eV narrower than the measured band gap."}}, "run_times": {"this_property": ["HSE06 single point with band energies (7 atoms, 32 k-points, bands at 3 k-points): 8 s on 16 vCPUs (AMD EPYC).", "r²SCAN single point, 2 runs (7 atoms): 6 s (36 k-points) and 9 s (147 k-points) on 4 vCPUs (AMD EPYC).", "r²SCAN single point with band energies, 2 runs (7 atoms, 36 k-points): 8 s (bands at 14 k-points) and 11 s (bands at 50 k-points) on 4 vCPUs (AMD EPYC).", "r²SCAN+SOC single point with band energies (7 atoms, 36 k-points, with a search for the band edges over many further k-points): 9 s on 16 vCPUs (AMD EPYC).", "Together these used 6.8 vCPU-minutes.", "Of these, the runs added for a study of the band edges with spin–orbit coupling (methods run: r²SCAN, r²SCAN+SOC) used 4.7 vCPU-minutes.", "A calculation may also rest on runs that weren't added for it."]}}